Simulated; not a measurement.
{"material": "P4/mmm NbIr(101) on Pm-3m TiRe(110)", "family": "joints between two conductors", "design": {"substrate": "TiRe", "film": "NbIr", "fit": 1}, "method": "One abrupt interface between two stoichiometric slabs in vacuum, at 0 K, with the film strained to the substrate. Indices are on the axes of each space group's standard setting. Each crystal was relaxed beforehand in r²SCAN+rVV10 in VASP. The learned potential PET-MAD ranked its faces and endings, and with D3 chose the arrangement, and but for magnetic metals and some other magnets set the film's thinning and inner displacements and each slab's far face, which DFT holds as they are. r²SCAN+rVV10 in our DFT code (PAW, 480 eV, dipole correction) relaxed up to 6 Å on each side of the interface, and the same atoms of each slab alone, for up to three pairs of endings. The values are those of the pair with the highest work of separation less the cost of its two cuts, which is the potential's less what the bare slabs gain in DFT.", "check_against_measurements": {"summary": "The works were compared with published values for 30 pairs. The 6 pairs of solid elements, whose values rest on estimated surface energies, were 0.27 J/m² off (root mean square), but the 24 of a metal on a carbide, nitride or boride, mostly measured as liquid drops and then raised by 28% (the median by which the solid metals' calculated surface energies exceed their liquids' measured surface tensions), were 1.3 J/m² too high on average, and their differences hardly beat predicting none (1.15 against 1.26 J/m²). The work functions of 41 faces, nearly all of elements, were 0.31 eV off, and 0.11 eV too low on average. Works between other compounds, and the distance, are unchecked. About a fifth of the library was added after this comparison: most of its magnets, ordered alloys and semimetals, every crystal of over 24 atoms, and those with Pr, Nd or a noble gas.", "properties": {"work of separation": {"bar": "missed, with an error in a change of 1.18 J/m², against a bar of 0.45 and 1.44 for predicting no change", "least_change_taken_as_resolved": "1.45 J/m²"}, "contact potential": {"bar": "missed, with an error in a change of 0.41 eV, against a bar of 0.30 and 0.82 for predicting no change", "least_change_taken_as_resolved": "0.45 eV"}}}, "warnings": ["Nothing tests how far the two crystals would react in time, or whether this interface could be grown. Other faces, endings or oxygen contents can give very different values."], "substrate": {"formula": "TiRe", "space_group": "Pm-3m", "lattice_lengths_A": [3.097, 3.097, 3.097], "face": "(110)", "cells_in_the_ending": 1, "outer_planes_before_relaxing": "TiRe, TiRe at 2.2 Å", "on_the_relaxed_bare_face": "each element's outermost atom lies at a depth of 0.0 Å for Re and 0.0 Å for Ti", "bare_work_function_eV": 4.78}, "film": {"formula": "NbIr", "space_group": "P4/mmm", "lattice_lengths_A": [2.853, 2.853, 3.857], "face": "(101)", "cells_in_the_ending": 1, "outer_planes_before_relaxing": "NbIr, NbIr at 2.3 Å", "on_the_relaxed_bare_face": "each element's outermost atom lies at a depth of 0.0 Å for Nb and 0.3 Å for Ir", "note": "The lattice lengths are the unstrained crystal's, and the bare levels the strained film's.", "bare_work_function_eV": 4.27}, "fit": "5 cells of NbIr(101) on 5 of TiRe(110), with [1-1-1] along [1-11], in 67.8 Å² and 120 atoms; the film is strained by +3.2% and −4.0% in the plane and +0.7% along its normal", "values": {"work_of_separation_J_per_m2": 5.48, "shortest_distance_across_A": 2.62, "contact_potential_eV": -0.52}, "standard_errors": {}, "definitions": {"work_of_separation_J_per_m2": "The energy to part the interface into two relaxed slabs, with the film still strained.", "shortest_distance_across_A": "The shortest distance between an atom of the substrate and one of the film.", "contact_potential_eV": "The film's work function less the substrate's, on the bare faces that join."}, "search": ["the learned potential PET-MAD, with D3's dispersion, relaxed 32 placings, and has a work of separation of 6.09 J/m² for this one", "TiRe ends, before relaxing and in one cell of its face, in TiRe, TiRe at 2.2 Å", "NbIr ends, before relaxing and in one cell of its face, in NbIr, NbIr at 2.3 Å", "NbIr's (101) is (111) on the fcc-like axes that are often used for it"], "other_endings": [], "bonding": "shortest distance across 2.62 Å (Ir–Re, the film's atom first); contacts within 1.17 times their covalent radii and 0.7 Å of both atoms' shortest: Ir–Re 13.3 per nm² at 2.62–3.24 Å, Nb–Re 11.8 per nm² at 2.63–3.25 Å, Ir–Ti 11.8 per nm² at 2.67–3.16 Å, Nb–Ti 14.7 per nm² at 2.79–3.26 Å", "structure": {"cell_A": [[3.097, 4.38, 0.0], [-9.291, 8.759, 0.0], [0.0, 0.0, 38.4]], "symbols": "Ti Re Ti Re Ti Re Ti Re Ti Re Ti Re Ti Re Ti Re Ti Re Ti Re Ti Re Ti Re Ti Re Ti Re Ti Re Ti Re Ti Re Ti Re Ti Re Ti Re Ti Re Ti Re Ti Re Ti Re Ti Re Ti Re Ti Re Ti Re Ti Re Ti Re Nb Ir Nb Ir Nb Ir Nb Ir Nb Ir Nb Ir Nb Ir Nb Ir Nb Ir Nb Ir Nb Ir Nb Ir Nb Ir Nb Ir Nb Ir Nb Ir Nb Ir Nb Ir Nb Ir Nb Ir Nb Ir Nb Ir Nb Ir Nb Ir Nb Ir Nb Ir Nb Ir Nb Ir Nb Ir Nb Ir", "substrate_atoms": 60, "positions_from_the_learned_potential_A": [[-6.19, 10.95, 6.79], [-4.64, 8.75, 6.87], [-6.19, 8.76, 8.98], [-4.64, 10.95, 8.92], [-6.19, 10.95, 11.13], [-4.64, 8.76, 11.14], [-6.2, 8.76, 13.31], [-4.65, 10.94, 13.31], [-6.19, 10.95, 15.49], [-4.67, 8.74, 15.5], [-6.22, 8.71, 17.66], [-4.68, 10.94, 17.7], [-3.1, 6.57, 6.79], [-1.55, 4.37, 6.87], [-3.09, 4.38, 8.98], [-1.55, 6.57, 8.92], [-3.1, 6.57, 11.13], [-1.55, 4.38, 11.14], [-3.1, 4.38, 13.33], [-1.55, 6.57, 13.33], [-3.11, 6.55, 15.51], [-1.55, 4.4, 15.54], [-3.09, 4.37, 17.71], [-1.57, 6.56, 17.84], [-6.19, 6.57, 6.79], [-1.55, 8.75, 6.87], [-3.09, 8.76, 8.98], [-4.64, 6.57, 8.92], [-6.19, 6.57, 11.13], [-1.55, 8.76, 11.14], [-3.09, 8.75, 13.32], [-4.64, 6.56, 13.31], [-6.2, 6.55, 15.45], [-1.54, 8.73, 15.52], [-3.18, 8.75, 17.56], [-4.7, 6.5, 17.72], [0.0, 2.19, 6.79], [-7.74, 8.75, 6.87], [-6.19, 13.14, 8.98], [-7.74, 10.95, 8.92], [-0.0, 2.19, 11.13], [-7.74, 8.76, 11.14], [0.0, 0.01, 13.31], [-7.74, 10.95, 13.31], [0.02, 2.21, 15.46], [-7.74, 8.76, 15.49], [0.03, 0.05, 17.65], [-7.71, 10.96, 17.72], [0.0, 6.57, 6.79], [1.55, 4.37, 6.87], [0.0, 4.38, 8.98], [-1.55, 2.19, 8.92], [-0.0, 6.57, 11.13], [1.55, 4.38, 11.14], [-0.0, 4.39, 13.32], [-1.55, 2.2, 13.31], [0.02, 6.59, 15.51], [1.57, 4.4, 15.51], [0.08, 4.41, 17.58], [-1.47, 2.26, 17.7], [-0.63, 5.61, 31.61], [-2.18, 3.43, 31.4], [-1.56, 2.13, 29.14], [-1.21, 6.92, 29.4], [-0.03, 2.65, 26.92], [-2.81, 3.08, 26.92], [0.27, 5.89, 24.61], [-1.28, 3.7, 24.61], [-1.31, 2.03, 22.27], [-1.05, 6.83, 22.27], [-1.01, 5.03, 20.12], [-2.59, 2.93, 19.96], [-1.87, 8.23, 31.61], [-3.42, 6.06, 31.4], [-2.8, 4.76, 29.14], [-2.45, 9.55, 29.4], [-1.26, 5.27, 26.92], [-4.05, 5.71, 26.92], [-4.07, 4.14, 24.61], [-2.52, 6.33, 24.61], [-2.56, 4.59, 22.37], [-5.31, 5.18, 22.3], [-2.03, 8.05, 20.07], [-3.57, 5.85, 20.02], [-6.2, 6.48, 31.61], [-4.66, 8.68, 31.4], [-4.04, 7.39, 29.14], [-6.78, 7.8, 29.4], [-2.5, 7.9, 26.92], [-5.29, 8.34, 26.92], [-5.31, 6.77, 24.61], [-3.76, 8.96, 24.61], [-3.76, 7.36, 22.35], [-6.46, 7.82, 22.32], [-6.33, 6.37, 19.91], [-4.73, 8.49, 19.91], [-7.44, 9.11, 31.61], [-5.9, 11.31, 31.4], [-5.28, 10.02, 29.14], [-8.02, 10.43, 29.4], [-3.74, 10.53, 26.92], [-6.53, 10.97, 26.92], [-6.54, 9.4, 24.61], [-5.0, 11.59, 24.61], [-4.99, 10.08, 22.22], [-7.74, 10.41, 22.33], [-7.67, 8.73, 20.07], [-6.17, 10.99, 19.89], [0.61, 2.98, 31.61], [2.16, 5.18, 31.4], [-6.52, 12.64, 29.14], [0.03, 4.29, 29.4], [-8.08, 8.78, 26.92], [1.52, 4.84, 26.92], [1.51, 3.26, 24.61], [-0.04, 1.07, 24.61], [-6.25, 12.64, 22.23], [0.26, 4.2, 22.33], [0.25, 2.35, 19.97], [1.66, 4.68, 19.86]], "relaxed_positions_A": [[-6.19, 10.95, 6.79], [-4.64, 8.75, 6.87], [-6.19, 8.76, 8.98], [-4.64, 10.95, 8.92], [-6.19, 10.95, 11.13], [-4.64, 8.76, 11.14], [-6.19, 8.75, 13.32], [-4.64, 10.94, 13.31], [-6.19, 10.95, 15.5], [-4.66, 8.75, 15.52], [-6.21, 8.72, 17.7], [-4.68, 10.96, 17.73], [-3.1, 6.57, 6.79], [-1.55, 4.37, 6.87], [-3.09, 4.38, 8.98], [-1.55, 6.57, 8.92], [-3.1, 6.57, 11.13], [-1.55, 4.38, 11.14], [-3.1, 4.38, 13.34], [-1.55, 6.57, 13.33], [-3.11, 6.55, 15.53], [-1.54, 4.4, 15.53], [-3.09, 4.38, 17.73], [-1.56, 6.58, 17.86], [-6.19, 6.57, 6.79], [-1.55, 8.75, 6.87], [-3.09, 8.76, 8.98], [-4.64, 6.57, 8.92], [-6.19, 6.57, 11.13], [-1.55, 8.76, 11.14], [-3.09, 8.75, 13.32], [-4.64, 6.56, 13.32], [-6.19, 6.56, 15.48], [-1.54, 8.74, 15.54], [-3.17, 8.77, 17.58], [-4.68, 6.51, 17.78], [0.0, 2.19, 6.79], [-7.74, 8.75, 6.87], [-6.19, 13.14, 8.98], [-7.74, 10.95, 8.92], [-0.0, 2.19, 11.13], [-7.74, 8.76, 11.14], [0.01, -0.0, 13.32], [-7.74, 10.95, 13.31], [0.02, 2.2, 15.47], [-7.73, 8.76, 15.51], [0.04, 0.04, 17.67], [-7.72, 10.95, 17.73], [0.0, 6.57, 6.79], [1.55, 4.37, 6.87], [0.0, 4.38, 8.98], [-1.55, 2.19, 8.92], [-0.0, 6.57, 11.13], [1.55, 4.38, 11.14], [-0.0, 4.39, 13.32], [-1.55, 2.19, 13.31], [0.02, 6.6, 15.52], [1.57, 4.39, 15.51], [0.07, 4.38, 17.58], [-1.48, 2.23, 17.72], [-0.74, 5.56, 31.65], [-2.29, 3.38, 31.44], [-1.67, 2.09, 29.17], [-1.31, 6.88, 29.43], [-0.13, 2.6, 26.96], [-2.92, 3.04, 26.96], [0.16, 5.85, 24.65], [-1.39, 3.66, 24.65], [-1.4, 1.97, 22.29], [-1.2, 6.77, 22.23], [-0.99, 5.02, 20.12], [-2.61, 2.91, 19.99], [-1.97, 8.19, 31.65], [-3.53, 6.01, 31.44], [-2.91, 4.72, 29.17], [-2.55, 9.5, 29.43], [-1.37, 5.23, 26.96], [-4.16, 5.67, 26.96], [-4.17, 4.1, 24.65], [-2.63, 6.29, 24.65], [-2.65, 4.47, 22.43], [-5.46, 5.13, 22.28], [-2.01, 8.09, 20.03], [-3.52, 5.86, 20.12], [-6.31, 6.44, 31.65], [-4.76, 8.64, 31.44], [-4.15, 7.34, 29.17], [-6.89, 7.75, 29.43], [-2.61, 7.86, 26.96], [-5.4, 8.29, 26.96], [-5.41, 6.72, 24.65], [-3.86, 8.91, 24.65], [-3.87, 7.28, 22.44], [-6.55, 7.8, 22.37], [-6.32, 6.4, 19.92], [-4.71, 8.49, 20.01], [-7.55, 9.07, 31.65], [-6.0, 11.27, 31.44], [-5.39, 9.97, 29.17], [-8.13, 10.38, 29.43], [-3.85, 10.48, 26.96], [-6.64, 10.92, 26.96], [-6.65, 9.35, 24.65], [-5.1, 11.54, 24.65], [-5.1, 10.09, 22.25], [-7.85, 10.38, 22.36], [-7.7, 8.72, 20.09], [-6.18, 10.97, 19.93], [0.5, 2.93, 31.65], [2.05, 5.14, 31.44], [-6.63, 12.6, 29.17], [-0.08, 4.25, 29.43], [-8.18, 8.73, 26.96], [1.42, 4.79, 26.96], [1.4, 3.22, 24.65], [-0.15, 1.03, 24.65], [-6.35, 12.63, 22.25], [0.16, 4.16, 22.36], [0.24, 2.32, 19.99], [1.64, 4.63, 19.86]], "largest_force_eV_per_A": 0.041}, "run_times": ["structure search with the learned potential PET-MAD and D3 (120 atoms): 182 s on 16 vCPUs (AMD EPYC).", "r²SCAN+rVV10 relaxation of a slab in our DFT code, 3 runs (60 to 120 atoms): 173 to 1,509 s each on 16 vCPUs (Intel Xeon).", "r²SCAN+rVV10 single point of a slab in our DFT code (120 atoms): 202 s on 60 vCPUs (AMD EPYC).", "r²SCAN+rVV10 single point of a slab in our DFT code, 2 runs (60 atoms): 122 to 169 s each on 16 vCPUs (Intel Xeon)."]}